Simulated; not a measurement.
{"formula": "CaNi4In", "space_group": "F-43m", "property": "magnetic moments under pressure", "method": {"name": "r²SCAN, from cells of slightly less and more volume with the shape and atoms relaxed, at 0 K", "program": "dft", "known_error": "In our tests of r²SCAN on three strongly magnetic metals, the net moment's fall with pressure was within 12% of the measured one in two of them, but three times too small in YFe₂, and in 29 crystals whose d ln m/d ln V was 1 or more, another meta-GGA found no magnetic order in half, and typically differed by a factor of two in the rest."}, "caution": "Some of these results are doubtful; see the notes after them.", "values": {"log_moment_slope_with_log_volume": null, "hydrostatic_bulk_modulus_GPa": 123}, "structure": {"cell": {"a": 6.978}, "sites": [["Ca", "4a", 0, 0, 0], ["Ni", "16e", 0.6239, 0.6239, 0.6239], ["In", "4c", 0.25, 0.25, 0.25]], "relaxed_in": "r²SCAN", "starting_structure": "a calculated one from the Open Quantum Materials Database"}, "ground_state": {"method": "r²SCAN", "program": "dft", "energy_above_hull_meV_per_atom": 22, "magnetic_order": "ferromagnetic", "kind_of_order_is_decided_in_this_method": false}, "notes_on_the_results": {"notes": ["With 2% less and more volume (steps of 0.02 in ln V), and the shape and atoms relaxed, in the same magnetic order, the pressure changes by +2.53 and −2.39 GPa, which is a bulk modulus of 123 GPa.", "The integral of the spin density's size, which is 0.17 μB per atom, changes by −46.93% when squeezed and by +15.06% when stretched. Those make no single slope, as where the spin state changes. The squeezed side alone gives a d ln m/d ln V of 23.46 and the stretched side 7.53, and neither counts as a result.", "The remaining notes are on the crystal's structure and ground state.", "The magnetic order is undecided, since the lowest states are too close to rank with confidence. DFT often gives a metal weak moments that the real one lacks, so this one's may not be real."]}, "run_times": {"this_property": ["r²SCAN relaxation in a fixed cell, 3 runs (6 atoms, 1,024 k-points, spin-polarised): from 9 s (2 steps) to 12 s (3 steps) on 16 vCPUs (AMD EPYC), summing to 33 s."]}}